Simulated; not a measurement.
{"formula": "GdGaGe2O7", "space_group": "P2_1/c", "property": "lattice thermal conductivity", "of": {"temperature_K": 600}, "method": {"name": "the phonons' Boltzmann equation with three-phonon, four-phonon and isotope scattering but none by spins, and wave-like tunnelling between branches, on forces from r²SCAN", "program": "The DFT code, phono3py 4.13 and FourPhonon 1.3, with our own scripts for the force constants", "known_error": "In our test of r²SCAN near 300 K on 44 crystals that are bonded in three dimensions, it lay typically 13% above single crystals' measured values and 50% above polycrystals', and one in ten was off by a factor of 2. None of those was a metal or a magnet, or held hydrogen."}, "notes": ["The crystal is taken as perfectly ordered, and any mixing of its elements on one kind of site, as in a solid solution, would usually lower the conductivity, and greatly if their masses differ widely.", "The conductivity is a mean over directions, for the perfect lattice as it is at 0 K, whether or not that survives to this temperature.", "The force constants were fitted to the forces in 70 randomly displaced supercells, with Born charges found by perturbation theory with PBEsol, on the crystal as relaxed in that.", "The forces are those of the ferromagnetic state that was calculated, at 0 K. Heat that the spins carry is left out, and so is their scattering of phonons. That scattering would lower the lattice's part, above all where the spins are disordered. In our test at 300 K, MnF₂, MnO and MnTe, and NiO and Fe₂O₃ with a U, came out at 0.7 to 1.4 times their measured conductivities, but Cr₂O₃ at 3.4 times.", "The strongest bonds set the cubic forces' share, which says little of a loosely held atom.", "The carriers' medians are weighted by the heat that each mode carries, and that of the free path needn't be the product of the other two. These medians follow whichever modes still carry the heat, so more scattering can raise them.", "Branches are counted from the lowest at each wavevector.", "The phonons' mesh has 105 wavevectors, and a listed mode's share of the heat is that of all its equivalent wavevectors together. The modes nearest Γ also stand for the longer waves that the mesh misses, so their shares, and those of the lowest frequencies, depend on the mesh.", "Tunnelling between branches is in the conductivity, and is left out of the shares of the heat and of the medians.", "An element's sites are numbered in the order in which the structure lists them.", "The heat capacity and the diffusivity too are the vibrations' alone.", "Wavevectors q are in the reciprocal axes of the conventional cell.", "The remaining notes are on the crystal's structure and ground state.", "The gap in r²SCAN is typically 20 to 30% too narrow, by our tests.", "r²SCAN can choose the wrong magnetic order, or give one to a crystal that really has none."], "caution": "The crystal's structure or ground state is in some doubt; see the notes after the results.", "structure": {"cell": {"a": 7.182, "b": 6.57, "c": 12.785, "beta": 117.65}, "sites": [["Gd", "4e", 0.2397, 0.1454, 0.4739], ["Ga", "4e", 0.2112, 0.1004, 0.7309], ["Ge", "4e", 0.2162, 0.6576, 0.4579], ["Ge", "4e", 0.2997, 0.5888, 0.7223], ["O", "4e", 0.011, 0.6616, 0.9231], ["O", "4e", 0.1509, 0.6881, 0.1868], ["O", "4e", 0.2103, 0.0526, 0.8736], ["O", "4e", 0.2172, 0.1109, 0.2805], ["O", "4e", 0.2557, 0.5008, 0.5793], ["O", "4e", 0.4115, 0.6726, 0.9801], ["O", "4e", 0.4286, 0.1225, 0.6903]], "relaxed_in": "r²SCAN", "starting_structure": "a calculated one from the Materials Project"}, "values": {"conductivity_W_per_m_K": 2.5, "conductivity_by_axis_W_per_m_K": {"a": 2.2, "b": 2.9, "c": 2.3}, "principal_conductivities_W_per_m_K": [2.2, 2.4, 2.9], "isotopically_pure_conductivity_W_per_m_K": 2.5, "conductivity_in_100_nm_grains_W_per_m_K": 2.1, "conductivity_by_axis_within_one_100_nm_grain_W_per_m_K": {"a": 1.9, "b": 2.4, "c": 2.0}, "frequency_below_which_heat_is_carried_in_100_nm_grains_cm-1": {"50%": 60, "90%": 181}, "percent_of_heat_by_the_lowest_three_branches_in_100_nm_grains": 64, "lattice_thermal_diffusivity_mm2_per_s": 0.8, "isochoric_heat_capacity_MJ_per_m3_K": 3.1, "heat_carriers": {"median_free_path_nm": 21, "median_speed_km_per_s": 2.9, "median_lifetime_ps": 5.1, "percent_of_heat_capacity_that_carries_half_the_heat": 0.44}, "frequency_below_which_heat_is_carried_cm-1": {"50%": 56, "90%": 148}, "percent_of_heat_by_frequency_cm-1": {"0 to 50": 41, "50 to 100": 43, "100 to 150": 6, "150 to 200": 3, "200 to 250": 2, "250 to 300": 1, "over 300": 4}, "percent_of_heat_by_branch": {"1": 27, "2": 29, "3": 15, "4": 5, "5": 6, "6": 1, "7 to 132": 17}, "modes_that_carry_the_most_heat": [{"branch": 2, "at": "q = (0, 1/7, 0)", "equivalent_wavevectors": 2, "frequency_cm-1": 24, "speed_km_per_s": 3.3, "lifetime_ps": 37, "percent_of_heat": 4.5}, {"branch": 3, "at": "q = (0, 1/7, 0)", "equivalent_wavevectors": 2, "frequency_cm-1": 50, "speed_km_per_s": 6.6, "lifetime_ps": 9.0, "percent_of_heat": 4.4}, {"branch": 1, "at": "q = (0, 1/7, 0)", "equivalent_wavevectors": 2, "frequency_cm-1": 22, "speed_km_per_s": 3.0, "lifetime_ps": 34, "percent_of_heat": 3.5}, {"branch": 5, "at": "q = (0, 1/7, 1/3)", "equivalent_wavevectors": 4, "frequency_cm-1": 74, "speed_km_per_s": 5.3, "lifetime_ps": 4.4, "percent_of_heat": 3.3}, {"branch": 2, "at": "q = (0, 0, 1/3)", "equivalent_wavevectors": 2, "frequency_cm-1": 31, "speed_km_per_s": 3.1, "lifetime_ps": 19, "percent_of_heat": 3.2}, {"branch": 2, "at": "q = (1/5, 0, 0)", "equivalent_wavevectors": 2, "frequency_cm-1": 32, "speed_km_per_s": 2.9, "lifetime_ps": 20, "percent_of_heat": 3.0}, {"branch": 1, "at": "q = (0, 0, 1/3)", "equivalent_wavevectors": 2, "frequency_cm-1": 30, "speed_km_per_s": 3.8, "lifetime_ps": 12, "percent_of_heat": 2.9}, {"branch": 1, "at": "q = (0, 1/7, 1/3)", "equivalent_wavevectors": 4, "frequency_cm-1": 35, "speed_km_per_s": 3.1, "lifetime_ps": 9.9, "percent_of_heat": 2.6}], "heat_capacity_weighted_anharmonic_linewidth_percent_of_frequency": 3.8, "cubic_forces_at_classical_thermal_displacements_percent_of_harmonic": 20, "four_phonon_percent_of_heat_carrying_phonons_scattering": 10, "tunnelling_percent_of_conductivity": 28}, "ground_state": {"method": "r²SCAN", "program": "dft", "energy_above_hull_meV_per_atom": 2, "magnetic_order": "ferromagnetic", "kind_of_order_is_decided_in_this_method": false}, "notes_on_the_results": {"notes": ["The direction of the lowest principal value lies 18° from a.", "The conductivity would be 9% higher without four-phonon scattering, and unchanged in the relaxation-time approximation.", "Our own correction for the longest sound waves, which phono3py's mesh samples poorly, gives 15% of the conductivity.", "The grains' walls are taken to scatter every phonon. The conductivity in grains includes 0.70 W/(m K) of tunnelling, which was calculated again with the walls' scattering added to the modes' widths. The values by axis within one grain include tunnelling.", "Tunnelling isn't calculated again for the mean values without four-phonon scattering and with one isotope of each element, but is held at 0.70 W/(m K).", "By the fitted force constants, the lowest optical mode at Γ is 78 cm⁻¹, moving the atoms mostly along a, with 71% of its kinetic energy on Gd, 15% on Ge (15% on Ge1) and 11% on O; and the lowest mode of the waves that double the cell, at q = (0, 0, 1/2), is 44 cm⁻¹, moving the atoms mostly along a, with 36% of its kinetic energy on Gd, 28% on Ge (14% on Ge2 and 14% on Ge1), 22% on O and 14% on Ga. A mode can be low because its atoms are heavy, so these shares needn't show which atom is held most loosely.", "A separate calculation of its harmonic spectrum, by frozen waves, found no imaginary mode at its own wavevectors.", "The remaining notes are on the crystal's structure and ground state.", "The magnetic order is undecided, since the lowest states are too close to rank with confidence."]}, "run_times": {"this_property": ["Drawing of randomly displaced supercells: 6 s on 4 vCPUs (AMD EPYC).", "r²SCAN single point, 74 runs (spin-polarised): from 26 s (132 atoms, 2 k-points) to 6.5 min (220 atoms, 2 k-points) on 16 vCPUs, summing to 97 min.", "PBEsol single point, 2 runs (44 atoms, spin-polarised): 15 s (18 k-points) and 30 s (90 k-points) on 16 vCPUs (AMD EPYC).", "PBEsol relaxation (44 atoms, 18 k-points, spin-polarised, 6 steps): 22 s on 16 vCPUs (AMD EPYC).", "PBEsol single point with band energies, 3 runs (44 atoms, 90 k-points, spin-polarised): from 32 s (bands at 10 k-points) to 71 s (bands at 73 k-points) on 16 vCPUs (AMD EPYC), summing to 2.3 min.", "PBEsol DFPT permittivity and Born charges with their ground state (44 atoms, 18 k-points, further k-points of its own for the field's response, spin-polarised): 2.5 min on 16 vCPUs (Intel Xeon).", "phono3py and FourPhonon, phonon Boltzmann transport with three-phonon scattering and randomly sampled four-phonon processes, after a fit of force constants to given forces (44 atoms, 105 three-phonon q-points): 17 min on 16 vCPUs (AMD EPYC).", "Together these used 32 vCPU-hours."]}}